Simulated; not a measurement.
{"material": "GaN with Ca on 8.33% of the cation sites and Ti on 8.33% of the cation sites, stress-free", "series": ["Wurtzites with 4 Ca on cation sites and 4 Ti on cation sites, in a cell of 48 formula units, stress-free: the host changes", "GaN with 4 X on cation sites and 4 Ti on cation sites, in a cell of 48 formula units, stress-free: the element X changes", "GaN with n Ca on cation sites and n Ti on cation sites, in a cell of 48 formula units, stress-free: the number n changes", "GaN with 4 Ca on cation sites and 4 X on cation sites, in a cell of 48 formula units, stress-free: the element X changes"], "method": "Plane-wave PAW DFT in our DFT code, with static nuclei, in a neutral periodic cell of 48 formula units, Ga40Ca4Ti4N48. Structures were searched with the learned potential PET-MAD, which also proposed the steps, and relaxed on r²SCAN+rVV10's forces at the k-point (¼, ¼, ¼). Values in r²SCAN, PBEsol and LDA are each relaxed again in that functional, on its own lattice, and HSE06's are single points on the r²SCAN+rVV10 structures. Energies, gaps and charges are taken on four k-points that include Γ, after a search for lower electronic states, which also tries spin in the main method, and in the others if the gap is narrow. A gap is between the last filled and the first empty level there, a defect's included. The smooth cutoff is centred at 570 eV, or 510 eV in HSE06. The cell's size and c/a are free, and it keeps its hexagonal shape. The cations are in one fixed quasi-random arrangement. Coordinations are Hoppe's effective ones, with their weighted bond lengths. The dopants' and vacancies' sites aren't searched again in the reversed state, so it can differ in energy. Uniform reversal is a climbing elastic band on which the columns of atoms along c are held in step. The atoms are otherwise free. A barrier is its top over the starting state. That top wasn't tested for a second unstable direction, so a lower way may lie beside it. The polarisation is half the charge that a reversal moves along c, by Berry phases. Those phases, and the images' and the reversed state's energies, are at (¼, ¼, ¼). The steepest slope is the field along c at which the band's own path would run downhill throughout. Nothing is relaxed in a field, so it only estimates the intrinsic coercive field. Real films switch by nuclei and moving walls, at lower fields. The free path holds no atoms, and its barrier depends on the cell's size. It was searched with PET-MAD, on which its way between the saddles rests. The other methods have only the saddle that is highest in the main one.", "known_errors": ["The checks against measurements give mean differences, for r²SCAN+rVV10 unless another method is named. Our marks were set beforehand. A value's is in brackets, and changes between compositions or stresses have to be within 50% of their size, with 80% going the right way.", "The polarisation, against the remanent one of AlScN, AlBN, AlYN, AlGdN, GaScN and ZnMgO films: 7% off on 15 values (mark 10%); the changes are 37% off; 6 of 6 go the right way. This met our marks.", "The steepest slope of a uniform reversal's energy against its polarisation, in stress-free cells, against alloy films' coercive fields: 4.0 times as large on 9 values (mark 50%). This missed our marks. In clamped AlScN it's 6 times. Films switch by nuclei and moving walls.", "That slope's relative changes, against those of coercive fields: the changes are 39% off; 12 of 14 go the right way. This met our marks.", "Barriers have no measured values. Other dopants weren't checked, nor the effects of vacancies.", "VASP's r²SCAN+rVV10 differs by 1% on 6 barriers (of 228 meV per formula unit on average).", "In undoped crystals, on 24 barriers (of 409 meV per formula unit on average), the differences from the RPA are 3% for r²SCAN+rVV10, 4% for r²SCAN, 8% for PBEsol, 4% for LDA and 2% for HSE06.", "The free path is searched twice, the second time harder, and the lower sound one is kept. ", "Our DFT code warns that the Berry phases' mesh is coarse, but 2×2×4 k-points changed 7 polarisations by 0.2% at most.", "Another quasi-random arrangement of the dopants changed 12 uniform barriers by 4% on average, and 19 meV per formula unit at most."], "starting_state": {"r²SCAN+rVV10": {"a_A": 3.239, "c_A": 5.203, "c_over_a": 1.607, "mean_u": 0.3804, "least_and_most_buckling_of_a_column_A": [0.41, 0.7], "volume_per_cation_site_A3": 23.63, "by_element": {"Ga": {"coordination": 3.9, "bond_A": 1.949, "bader_charge_e": 1.65}, "Ca": {"coordination": 4.0, "bond_A": 2.254, "bader_charge_e": 1.45}, "Ti": {"coordination": 3.9, "bond_A": 1.94, "bader_charge_e": 2.05}, "N": {"coordination": 3.8, "bond_A": 1.954, "bader_charge_e": -1.67}}}, "gap_eV": {"r²SCAN+rVV10": 2.04, "HSE06": 2.98}}, "uniform_reversal": {"by the layered hexagonal structure": {"motion": "Each buckled layer flattens, and buckles the other way.", "barrier_meV_per_formula_unit": {"r²SCAN+rVV10": 350.2, "r²SCAN": 359.5, "PBEsol": 325.6, "LDA": 333.7, "HSE06": 359.2}, "polarisation_uC_per_cm2": {"r²SCAN+rVV10": 127.7, "r²SCAN": 127.3, "PBEsol": 127.5, "LDA": 129.9}, "steepest_slope_as_a_field_there_and_back_MV_per_cm": {"r²SCAN+rVV10": [33.3, 32.2], "r²SCAN": [33.8, 32.8], "PBEsol": [31.1, 30.3], "LDA": [32.2, 31.1]}, "reversed_state's_energy_meV_per_formula_unit": {"r²SCAN+rVV10": 9.0, "r²SCAN": 8.8, "PBEsol": 7.8, "LDA": 8.4}, "r²SCAN+rVV10": {"anions'_mean_travel_against_the_cations_A": 1.251, "effective_charge_of_an_anion_over_that_travel_e": -3.01, "images": {"charge_switched_uC_per_cm2": [0.0, 5.5, 15.1, 30.7, 55.4, 88.8, 127.2, 166.4, 200.2, 225.0, 240.5, 249.9, 255.4], "energy_meV_per_formula_unit": [0.0, 16.5, 63.4, 135.7, 227.6, 314.1, 350.2, 313.6, 228.3, 139.0, 68.8, 24.4, 9.0], "largest_force_left_eV_per_A": 0.06}}, "top": {"r²SCAN+rVV10": {"a_A": 3.38, "c_A": 4.618, "c_over_a": 1.366, "mean_u": 0.5006, "least_and_most_buckling_of_a_column_A": [-0.02, 0.0], "volume_per_cation_site_A3": 22.85, "by_element": {"Ga": {"coordination": 3.8, "bond_A": 1.969, "bader_charge_e": 1.68}, "Ca": {"coordination": 4.7, "bond_A": 2.25, "bader_charge_e": 1.42}, "Ti": {"coordination": 4.4, "bond_A": 1.99, "bader_charge_e": 2.07}, "N": {"coordination": 3.7, "bond_A": 1.981, "bader_charge_e": -1.69}}}, "gap_eV": {"r²SCAN+rVV10": 1.81, "HSE06": 2.63}}}}, "lowest_free_path_found": {"search": "PET-MAD relaxed 10 paths, towards 1 reversed state. The one that was kept, by its r²SCAN+rVV10 top, began as the route by the layered hexagonal structure, taken by single columns. It has 21 high summits in PET-MAD, of which r²SCAN+rVV10 refined 2.", "barrier_meV_per_formula_unit": {"r²SCAN+rVV10": 92.1, "r²SCAN": 86.9, "PBEsol": 85.0, "LDA": 90.9, "HSE06": 83.6}, "r²SCAN+rVV10": {"barrier_eV_per_cell": 4.42, "barrier_over_the_lowest_uniform_one": 0.26, "columns_at_the_top": {"under a fifth of the way": 9, "on their way": 1, "over four fifths of the way": 14}}, "top": {"r²SCAN+rVV10": {"a_A": 3.253, "c_A": 5.268, "c_over_a": 1.62, "mean_u": 0.5207, "least_and_most_buckling_of_a_column_A": [-0.73, 0.7], "volume_per_cation_site_A3": 24.13, "by_element": {"Ga": {"coordination": 3.9, "bond_A": 1.946, "bader_charge_e": 1.65}, "Ca": {"coordination": 4.0, "bond_A": 2.258, "bader_charge_e": 1.46}, "Ti": {"coordination": 4.0, "bond_A": 1.941, "bader_charge_e": 2.05}, "N": {"coordination": 3.7, "bond_A": 1.952, "bader_charge_e": -1.67}}}, "gap_eV": {"r²SCAN+rVV10": 2.04, "HSE06": 2.92}}}, "changes": {"from": "GaN, stress-free", "the barrier to uniform reversal by the layered hexagonal structure, in meV per formula unit": {"r²SCAN+rVV10": -140.0, "r²SCAN": -135.9, "PBEsol": -142.5, "LDA": -153.3, "HSE06": -130.5, "methods_agree_on_the_sign": "yes"}, "the barrier on the lowest free path found, in meV per formula unit": {"r²SCAN+rVV10": -34.1, "r²SCAN": -33.1, "PBEsol": -33.5, "LDA": -35.7, "HSE06": -32.8, "methods_agree_on_the_sign": "yes"}, "the polarisation that reverses by the layered hexagonal structure, in μC/cm²": {"r²SCAN+rVV10": -6.5, "r²SCAN": -6.2, "PBEsol": -6.2, "LDA": -6.7, "methods_agree_on_the_sign": "yes"}}, "r²SCAN+rVV10_structure_at_the_top_by_the_layered_hexagonal_structure": {"cell_A": [[10.14, 0.0, 0.0], [0.0, 11.709, 0.0], [0.0, 0.0, 9.237]], "fractional_positions": {"Ga": "0.0045 0.9991 0.9755; 0.1671 0.2466 0.9732; 0.9993 0.1664 0.2179; 0.1661 0.4136 0.2184; 0.9935 0.9993 0.4643; 0.1603 0.2515 0.4660; 0.9968 0.1673 0.7218; 0.1577 0.4081 0.7179; 0.0038 0.4998 0.9719; 0.1641 0.7533 0.9616; 0.0025 0.6666 0.2207; 0.1654 0.9176 0.2267; 0.9951 0.4993 0.4673; 0.1586 0.7480 0.4799; 0.9964 0.6651 0.7201; 0.1584 0.9219 0.7136; 0.3288 0.9970 0.9738; 0.4950 0.2525 0.9670; 0.3330 0.1682 0.2261; 0.4969 0.4165 0.2192; 0.5019 0.2525 0.4736; 0.3299 0.1612 0.7149; 0.3284 0.4989 0.9544; 0.5002 0.7466 0.9585; 0.5002 0.9170 0.2207; 0.5102 0.7473 0.4830; 0.5063 0.9210 0.7195; 0.8346 0.2559 0.9667; 0.6640 0.1695 0.2149; 0.6729 0.9987 0.4654; 0.8310 0.2487 0.4721; 0.6686 0.1636 0.7250; 0.8401 0.4184 0.7213; 0.6682 0.5024 0.9609; 0.8410 0.7464 0.9722; 0.8347 0.9187 0.2122; 0.6702 0.5011 0.4805; 0.8362 0.7529 0.4675; 0.6827 0.6737 0.7210; 0.8380 0.9178 0.7274", "Ca": "0.3348 0.9996 0.4687; 0.5069 0.4123 0.7238; 0.3326 0.6746 0.7208; 0.6658 0.0015 0.9726", "Ti": "0.3316 0.6655 0.2200; 0.3274 0.4969 0.4780; 0.8338 0.4156 0.2189; 0.6679 0.6662 0.2203", "N": "0.9992 0.0027 0.2192; 0.1645 0.2492 0.2150; 0.9967 0.1667 0.4667; 0.1568 0.4166 0.4593; 0.9974 0.0058 0.7208; 0.1614 0.2465 0.7243; 0.9964 0.1676 0.9730; 0.1673 0.4154 0.9765; 0.9991 0.4977 0.2195; 0.1698 0.7477 0.2203; 0.9968 0.6621 0.4597; 0.1456 0.9064 0.4611; 0.0015 0.4997 0.7198; 0.1431 0.7610 0.7226; 0.0040 0.6623 0.9810; 0.1646 0.9154 0.9799; 0.3324 0.0022 0.2117; 0.4975 0.2524 0.2230; 0.3297 0.1891 0.4713; 0.5029 0.4233 0.4623; 0.3301 0.9940 0.7306; 0.4998 0.2275 0.7189; 0.3323 0.1663 0.9700; 0.4956 0.4233 0.9814; 0.3288 0.5008 0.2368; 0.5010 0.7444 0.2219; 0.3340 0.6658 0.4617; 0.5204 0.9045 0.4619; 0.3123 0.4899 0.6953; 0.5270 0.7576 0.7214; 0.3312 0.6619 0.9839; 0.4816 0.9035 0.9785; 0.6687 0.0022 0.2287; 0.8351 0.2540 0.2213; 0.6674 0.1682 0.4624; 0.8314 0.4158 0.4594; 0.6742 0.0009 0.7099; 0.8327 0.2547 0.7185; 0.6670 0.1909 0.9769; 0.8363 0.4215 0.9811; 0.6671 0.4994 0.2184; 0.8334 0.7493 0.2219; 0.6732 0.6632 0.4565; 0.8350 0.9148 0.4662; 0.6916 0.5137 0.7243; 0.8411 0.7532 0.7182; 0.6700 0.6673 0.9851; 0.8531 0.9051 0.9736"}}, "run_times": ["one route's r²SCAN+rVV10 relaxations and elastic bands in our DFT code, with starts and steps from PET-MAD (96 atoms): 512 s on 8 vCPUs (AMD EPYC).", "a search for paths with PET-MAD, and its r²SCAN+rVV10 saddles in our DFT code, 2 runs (96 atoms): 2,976 to 13,577 s each on 8 vCPUs (Intel Xeon).", "r²SCAN+rVV10 single points in our DFT code, with a search for lower electronic states and Bader charges (96 atoms): 2,694 s on 8 vCPUs (Intel Xeon).", "the phases, bands and saddle relaxed again in r²SCAN, in our DFT code, with steps from PET-MAD (96 atoms): 1,109 s on 8 vCPUs (Intel Xeon).", "r²SCAN single points in our DFT code, with a search for lower electronic states (96 atoms): 349 s on 8 vCPUs (AMD EPYC).", "the phases, bands and saddle relaxed again in PBEsol, in our DFT code, with steps from PET-MAD (96 atoms): 933 s on 8 vCPUs (Intel Xeon).", "PBEsol single points in our DFT code, with a search for lower electronic states (96 atoms): 148 s on 8 vCPUs (Intel Xeon).", "the phases, bands and saddle relaxed again in LDA, in our DFT code, with steps from PET-MAD (96 atoms): 922 s on 8 vCPUs (Intel Xeon).", "LDA single points in our DFT code, with a search for lower electronic states (96 atoms): 153 s on 8 vCPUs (Intel Xeon).", "HSE06 single points in our DFT code, with a search for lower electronic states (96 atoms): 2,250 s on 16 vCPUs (Intel Xeon).", "r²SCAN+rVV10 single points in our DFT code, with a search for lower electronic states and Berry phases (96 atoms): 2,285 s on 8 vCPUs (Intel Xeon).", "r²SCAN single points in our DFT code, with a search for lower electronic states and Berry phases (96 atoms): 839 s on 8 vCPUs (Intel Xeon).", "PBEsol single points in our DFT code, with a search for lower electronic states and Berry phases (96 atoms): 236 s on 8 vCPUs (Intel Xeon).", "LDA single points in our DFT code, with a search for lower electronic states and Berry phases (96 atoms): 158 s on 8 vCPUs (Intel Xeon)."]}